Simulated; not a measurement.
{"formula": "Ta4GaGe", "space_group": "P4/mcc", "property": "relaxed structure and formation energy", "method": {"name": "r²SCAN", "program": "our DFT code", "known_error": "On alloys and other crystals with few anions or none in our tests, it missed measured formation enthalpies by 0.05 eV per atom and volumes by 1.5% on average. Its competing phases and elements may have used any of our builds. Put on one zero, their energies agreed within 0.13 meV per atom in nine of ten, but about one magnetic run in fifty ended in another state."}, "notes": ["A learned potential took the relaxation's first steps, and DFT finished it. No distortion of lower symmetry was looked for, except any that an order of spins or orbitals brings, so the crystal may be unstable against one.", "The values with spin–orbit coupling rest on a further run, with no atom moved. All the others leave it out. In our tests on six compounds, our DFT code and VASP differed by 0.01 eV per atom on average in the coupling's effect on the formation energy.", "The hull is built from a list of measured and predicted phases of these elements, in the same method. Most of those were relaxed by a learned potential and then loosely by DFT, which in a few left the potential's cell as it was.", "In our tests the cohesive energies of 22 transition metals missed by 0.4 eV per atom on average, and a compound carries its elements' errors in proportion.", "The states at the Fermi level are averaged over about 0.1 eV.", "The formation energy is relative to bcc Ta, α-Ga and diamond Ge.", "Our list of phases has no other structure of this formula, so none was compared."], "structure": {"cell": {"a": 6.241, "c": 5.155}, "sites": [["Ta", "8m", 0.159, 0.3415, 0], ["Ga", "2a", 0, 0, 0.25], ["Ge", "2c", 0.5, 0.5, 0.25]], "relaxed_in": "r²SCAN", "before_relaxation": {"source": "a calculated one from the Alexandria database", "space_group": "P4/mcc", "cell": {"a": 6.265, "c": 5.215}, "sites": [["Ta", "8m", 0.1583, 0.3426, 0], ["Ga", "2a", 0, 0, 0.25], ["Ge", "2c", 0.5, 0.5, 0.25]]}}, "values": {"formation_energy_eV_per_atom": -0.328, "energy_above_hull_meV_per_atom": 37, "cohesive_energy_eV_per_atom": 6.75, "band_gap_eV": 0.0, "states_at_fermi_level_per_eV_per_atom": 0.47, "unenhanced_sommerfeld_coefficient_mJ_per_K2_per_mol_of_atoms": 1.1, "density_g_per_cm3": 14.33, "volume_Å3_per_atom": 16.73, "magnetic_order": "none", "formation_energy_with_spin_orbit_eV_per_atom": -0.344, "band_gap_with_spin_orbit_eV": 0.0, "states_at_fermi_level_with_spin_orbit_per_eV_per_atom": 0.5, "dimensions_of_bonding": 3, "is_polar": false, "nearest_neighbours_Å": {"Ga–Ga": 2.58, "Ge–Ge": 2.58, "Ta–Ge": 2.68}, "neighbours": {"Ta": "2 Ge at 2.68 Å, 2 Ga at 2.68 Å and 11 Ta at 2.80 to 3.32 Å", "Ga": "2 Ga at 2.58 Å and 8 Ta at 2.68 Å", "Ge": "2 Ge at 2.58 Å and 8 Ta at 2.68 Å"}, "lowest_mixture_of_other_formulas": [{"formula": "Ta5Ga2Ge", "space_group": "I4/mcm", "share_of_atoms": 0.667, "formation_energy_eV_per_atom": -0.384, "structure_is_by_analogy": true}, {"formula": "Ta3Ge", "space_group": "P4_2/n", "share_of_atoms": 0.333, "formation_energy_eV_per_atom": -0.329, "structure_is_from": "the Materials Project"}], "energy_above_that_mixture_meV_per_atom": 37}, "notes_on_the_results": {"notes": ["No lower state came from starting with parallel spins."]}, "run_times": {"relaxation_and_ground_state": ["The learned potential PET-MAD, first guess at the structure, which DFT may not use (12 atoms): 15 s on 4 vCPUs (AMD EPYC).", "Our DFT code, r²SCAN single point, 5 runs (12 atoms): from 8 s (160 k-points, light settings) to 17 s (432 k-points) on 4 vCPUs (AMD EPYC), summing to 66 s.", "Our DFT code, r²SCAN relaxation (12 atoms, 180 k-points, 6 steps): 9 s on 16 vCPUs (AMD EPYC).", "Our DFT code, r²SCAN single point with band energies (12 atoms, 250 k-points, bands at 126 k-points): 13 s on 16 vCPUs (AMD EPYC).", "Our DFT code, r²SCAN single point with density of states (12 atoms, 108 k-points, 864-point k-mesh for the density of states): 19 s on 4 vCPUs (AMD EPYC).", "Our DFT code, r²SCAN+SOC single point with density of states (12 atoms, 108 k-points, 864-point k-mesh for the density of states): 24 s on 16 vCPUs (AMD EPYC).", "Together these used 19 vCPU-minutes."]}}